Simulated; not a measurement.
{"formula": "BaBPO5", "space_group": "P3_121", "property": "Raman spectrum", "method": {"name": "harmonic modes at Γ, from force constants, Born charges and Raman tensors by perturbation theory in r²SCAN, with Placzek's formula for a powder's areas at 532 nm and 300 K, off resonance", "program": "The DFT code, with our own scripts for the modes, their symmetries and their areas", "known_error": "In our tests on 40 insulators, half of 110 measured Raman lines were met within 1.4%, and nine in ten within 7%; the line of largest area was the one that is measured strongest in 8 of 10 crystals (whose spectra we took from memory), and no efficiency was set against a measured one."}, "notes": ["Strongest means of largest area. Widths aren't calculated, and a narrow line may stand taller.", "Only a few kinds of bond are examined in naming a mode's motion, so it may also stretch others.", "Stability away from Γ wasn't calculated.", "The remaining notes are on the crystal's structure and ground state.", "The gap in r²SCAN is typically 20 to 30% too narrow, by our tests."], "caution": "Some of these results are doubtful; see the notes after them.", "values": {"lines_allowed_by_symmetry": 33, "strongest_line_cm-1": 1100, "strongest_line_percent_of_area": 15, "strongest_line_efficiency_1e-9_per_cm_per_sr": 18, "total_efficiency_1e-9_per_cm_per_sr": 120, "lines": [{"frequency_cm-1": 85, "symmetry": "E", "area_percent_of_strongest": 13, "kinetic_energy_and_motion": "Ba 66%, O 30%"}, {"frequency_cm-1": 88, "symmetry": "A1", "area_percent_of_strongest": 10, "kinetic_energy_and_motion": "Ba 99%"}, {"frequency_cm-1": 95, "symmetry": "E", "area_percent_of_strongest": 3, "kinetic_energy_and_motion": "Ba 92%"}, {"frequency_cm-1": 116, "symmetry": "E", "area_percent_of_strongest": 10, "kinetic_energy_and_motion": "O 63%, Ba 31%"}, {"frequency_cm-1": 129, "symmetry": "E", "area_percent_of_strongest": 2, "kinetic_energy_and_motion": "O 46%, Ba 41%"}, {"frequency_cm-1": 175, "symmetry": "E", "area_percent_of_strongest": "<1", "kinetic_energy_and_motion": "O 76%"}, {"frequency_cm-1": 220, "symmetry": "A1", "area_percent_of_strongest": 20, "kinetic_energy_and_motion": "O 97%"}, {"frequency_cm-1": 228, "symmetry": "E", "area_percent_of_strongest": 12, "kinetic_energy_and_motion": "O 73%, P 21%"}, {"frequency_cm-1": 260, "symmetry": "E", "area_percent_of_strongest": 57, "kinetic_energy_and_motion": "O 77%, P 22%"}, {"frequency_cm-1": 268, "symmetry": "A1", "area_percent_of_strongest": 32, "kinetic_energy_and_motion": "O 79%, P 19%"}, {"frequency_cm-1": 282, "symmetry": "E", "area_percent_of_strongest": 14, "kinetic_energy_and_motion": "O 92%"}, {"frequency_cm-1": 356, "symmetry": "A1", "area_percent_of_strongest": 7, "kinetic_energy_and_motion": "O 89%"}, {"frequency_cm-1": 367, "symmetry": "E", "area_percent_of_strongest": 5, "kinetic_energy_and_motion": "O 89%"}, {"frequency_cm-1": 394, "symmetry": "E", "area_percent_of_strongest": 5, "kinetic_energy_and_motion": "O 92%"}, {"frequency_cm-1": 416, "symmetry": "A1", "area_percent_of_strongest": 66, "kinetic_energy_and_motion": "O 96%"}, {"frequency_cm-1": 462, "symmetry": "E", "area_percent_of_strongest": 13, "kinetic_energy_and_motion": "O 93%"}, {"frequency_cm-1": 512, "symmetry": "E", "area_percent_of_strongest": 7, "kinetic_energy_and_motion": "O 74%, P 23%"}, {"frequency_cm-1": 526, "symmetry": "A1", "area_percent_of_strongest": 40, "kinetic_energy_and_motion": "O 61%, P 38%"}, {"frequency_cm-1": 539, "symmetry": "E", "area_percent_of_strongest": 4, "kinetic_energy_and_motion": "O 69%, P 19%"}, {"frequency_cm-1": 567, "symmetry": "E", "area_percent_of_strongest": 17, "kinetic_energy_and_motion": "O 59%, P 27%"}, {"frequency_cm-1": 649, "symmetry": "E", "area_percent_of_strongest": 2, "kinetic_energy_and_motion": "O 89%"}, {"frequency_cm-1": 670, "symmetry": "A1", "area_percent_of_strongest": 35, "kinetic_energy_and_motion": "O 99%"}, {"frequency_cm-1": 748, "symmetry": "E", "area_percent_of_strongest": 3, "kinetic_energy_and_motion": "O 60%, B 32%"}, {"frequency_cm-1": 858, "symmetry": "E", "area_percent_of_strongest": "<1", "kinetic_energy_and_motion": "B 61%, O 39%; stretches B–O"}, {"frequency_cm-1": 889, "symmetry": "E", "area_percent_of_strongest": 1, "kinetic_energy_and_motion": "O 76%, P 21%; stretches P–O"}, {"frequency_cm-1": 933, "symmetry": "E", "area_percent_of_strongest": "<1", "kinetic_energy_and_motion": "O 60%, B 30%; stretches B–O"}, {"frequency_cm-1": 938, "symmetry": "A1", "area_percent_of_strongest": 77, "kinetic_energy_and_motion": "B 54%, O 46%"}, {"frequency_cm-1": 1017, "symmetry": "E", "area_percent_of_strongest": 5, "kinetic_energy_and_motion": "O 45%, B 44%"}, {"frequency_cm-1": 1035, "symmetry": "A1", "area_percent_of_strongest": 69, "kinetic_energy_and_motion": "O 66%, B 32%; stretches B–O"}, {"frequency_cm-1": 1093, "symmetry": "E", "area_percent_of_strongest": 7, "kinetic_energy_and_motion": "O 58%, B 23%, P 19%; stretches P–O"}, {"frequency_cm-1": 1100, "symmetry": "A1", "area_percent_of_strongest": 100, "kinetic_energy_and_motion": "O 65%, P 34%; stretches P–O"}, {"frequency_cm-1": 1159, "symmetry": "E", "area_percent_of_strongest": 11, "kinetic_energy_and_motion": "O 52%, B 33%, P 15%; stretches B–O"}, {"frequency_cm-1": 1193, "symmetry": "E", "area_percent_of_strongest": 29, "kinetic_energy_and_motion": "O 54%, P 39%; stretches P–O"}], "optical_modes_by_where_symmetry_allows_them": {"Raman": "10A1", "infrared": "13A2", "Raman and infrared": "23E"}, "mean_electronic_permittivity": 2.76}, "structure": {"cell": {"a": 7.136, "c": 6.996}, "sites": [["Ba", "3a", 0.3939, 0, "1/3"], ["B", "3a", 0.9068, 0, "1/3"], ["P", "3b", 0.389, 0, "5/6"], ["O", "3b", 0.9596, 0, "5/6"], ["O", "6c", 0.1391, 0.3216, 0.0368], ["O", "6c", 0.1432, 0.5702, 0.2994]], "relaxed_in": "r²SCAN", "starting_structure": "a calculated one from the Materials Project"}, "ground_state": {"method": "r²SCAN", "program": "dft", "energy_above_hull_meV_per_atom": 0, "magnetic_order": "none"}, "notes_on_the_results": {"notes": ["The line at 938 cm⁻¹ is 77% as strong as the strongest, so the calculation's error could make them change places.", "In the vibration at 1100 cm⁻¹, with the largest move of an atom taken as 0.1 Å, the first-order changes of length include +0.02 Å for B–O (1.44 to 1.52 Å long), −0.09 to +0.14 Å for P–O (1.50 to 1.59 Å long, and changing most at 1.50) and −0.08 to +0.01 Å for Ba–O (2.68 to 2.92 Å long, and changing most at 2.68).", "For the three strongest lines, the sites with at least 15% of the kinetic energy are: O3 (56%) and P (34%) in the A1 line at 1100 cm⁻¹; B (54%) and O2 (28%) in the A1 line at 938 cm⁻¹; O2 (55%) and B (32%) in the A1 line at 1035 cm⁻¹. An element's sites are numbered in the structure's order.", "Polar modes are given at their transverse frequencies, with only the Raman area that is scattered within about 15 cm⁻¹ of those. Their longitudinal and oblique waves scatter at other frequencies, up to 1249 cm⁻¹, and are left out of the lines, the total and the shares."]}, "run_times": {"this_property": ["r²SCAN DFPT Γ-point phonons, permittivity and Born charges with their ground state (24 atoms, 48 k-points, further k-points of its own for the field's response): 60 s on 16 vCPUs (AMD EPYC).", "r²SCAN DFPT Raman tensors and χ⁽²⁾ with their ground state (24 atoms, 3×3×3 k-mesh, further k-points of its own for the field's response): 43 s on 16 vCPUs (AMD EPYC).", "Together these used 27 vCPU-minutes."]}}